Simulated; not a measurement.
{"formula": "PbPuBr6", "space_group": "C2/m", "property": "effective masses", "method": {"name": "r²SCAN+rVV10 without spin–orbit coupling or phonons, as the bare bands' conductivity masses, averaged over each edge's carriers at 300 K", "program": "The DFT code and BoltzTraP2 26.3.1", "known_error": "We have no test on magnets or on bands as narrow as its electrons', whose masses depend strongly on the functional, and whose real carriers often hop as small polarons."}, "notes": ["A carrier's mass is the harmonic mean over directions.", "The distance to the next band is the least at one k-point, among the states within 0.1 eV of the edge.", "A density-of-states mass is that of one band with both spins which would hold as many carriers.", "The moments are held in their order, which a real crystal may have lost at 300 K. Another order, even of nearly the same energy, can halve or double a heavy mass.", "Values are capped at 50 mₑ. A heavier mass is only rough, and the interpolation's noise can make it far too light.", "In reality an actinide's 5f bands are much changed by spin–orbit coupling and by correlation, which are left out, so the figures for any edge that is made of them are only a rough guide.", "Coordinates of k are in the reciprocal axes of the conventional cell.", "The remaining notes are on the crystal's structure and ground state.", "A partly filled 5f shell has several states in r²SCAN, and a calculation can end in one that is up to 0.1 eV per atom above the lowest, with another gap and another ranking of the magnetic orders.", "r²SCAN puts the filled 5f levels of plutonium too high and the empty ones too low, so the real gap may be much wider than r²SCAN's, as it was by 1.5 to 2 eV in our tests of three dioxides.", "r²SCAN+rVV10 can choose the wrong magnetic order, or give one to a crystal that really has none."], "caution": "Some of these results are doubtful; see the notes after them.", "values": {"electron_mass_mₑ": 4.0, "electron_masses_by_direction_mₑ": {"along [10−1]": 1.6, "along [101]": 9.4, "along b": "over 50"}, "electron_mass_within_layers_mₑ": 2.7, "electron_density_of_states_mass_mₑ": 5.4, "effective_density_of_conduction_states_at_300_K_per_cm3": 3.1e+20, "conduction_bottom_at": "near k = (0.45, 0, −0.56)", "distance_to_the_next_conduction_band_of_its_spin_eV": 0.24, "distance_to_the_conduction_bottom_of_the_other_spin_eV": 1.18, "hole_mass_mₑ": 0.97, "hole_masses_by_direction_mₑ": {"at 2° from [101]": 0.48, "at 2° from [10−1]": 1.2, "along b": 5.7}, "hole_mass_within_layers_mₑ": 0.69, "hole_density_of_states_mass_mₑ": 1.4, "effective_density_of_valence_states_at_300_K_per_cm3": 4.1e+19, "valence_top_at": "zone-boundary point k = (0.5, 0.5, 0)", "distance_to_the_next_valence_band_of_its_spin_eV": 0.35, "distance_to_the_valence_top_of_the_other_spin_eV": 0.36}, "structure": {"cell": {"a": 7.166, "b": 11.463, "c": 7.162, "beta": 106.1}, "sites": [["Pb", "2a", 0, 0, 0], ["Pu", "2d", 0, 0.5, 0.5], ["Br", "4i", 0.2391, 0, 0.7167], ["Br", "8j", 0.2157, 0.3329, 0.7464]], "relaxed_in": "r²SCAN+rVV10", "starting_structure": "a calculated one from the Alexandria database"}, "ground_state": {"method": "r²SCAN+rVV10", "program": "dft", "energy_above_hull_meV_per_atom": 33, "magnetic_order": "ferromagnetic", "kind_of_order_is_decided_in_this_method": false}, "notes_on_the_results": {"notes": ["Electrons, whose edge lies at a point near k = (0.45, 0, −0.56): 1.60 mₑ along [10−1], 9.43 along [101] and 81 along b, with a harmonic mean of 4.02. Within the layers the mass runs from 1.60 mₑ along [10−1] to 9.43 along [101], with a harmonic mean of 2.73. Their density-of-states mass, that of one band with both spins which would hold as many carriers as all their valleys do, is 5.40 mₑ. At the edge's own wavevector, the next band of its spin lies 0.32 eV higher. Among the states within 0.1 eV of the edge, that vertical distance falls to about 0.24 eV. The other spin's edge lies about 1.18 eV higher.", "The gap of these bands, 0.51 eV, is well under HSE06's, 1.37, so their edges may be other states than the real ones, or have other shapes.", "The remaining notes are on the crystal's structure and ground state.", "The ground state's moments on plutonium are the spins alone, without the orbital moments that spin–orbit coupling brings. The real moments on plutonium, and their order, may be quite different, or they may vanish.", "The magnetic order is undecided, since the lowest states are too close to rank with confidence."]}, "run_times": {"this_property": ["r²SCAN+rVV10 single point with band energies, 6 runs (8 atoms, 192 k-points, spin-polarised): from 84 s (bands at 60 k-points) to 4.0 min (bands at 320 k-points) on 16 vCPUs, summing to 15 min.", "BoltzTraP2, band interpolation and Boltzmann transport (8 atoms, 6 bands, 609 irreducible k-points): 22 s on 4 vCPUs (Intel Xeon).", "Together these used 4.0 vCPU-hours."]}}